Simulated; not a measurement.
{"formula": "BaLaFe2O6", "space_group": "P4/mmm", "property": "band gap", "method": {"name": "HSE06, without phonons or spin–orbit coupling", "program": "dft", "known_error": "In our tests HSE06 left no gap in two magnets that are measured to have one of about 1 eV or more."}, "notes": ["The calculation keeps the crystal's symmetry, so it could miss a gap that needs orbitals or charges to order, or atoms to pair.", "The remaining notes are on the crystal's structure and ground state.", "r²SCAN+U can choose the wrong magnetic order, or give one to a crystal that really has none."], "caution": "The crystal's structure or ground state is in some doubt; see the notes after the results.", "structure": {"cell": {"a": 3.944, "c": 7.843}, "sites": [["Ba", "1a", 0, 0, 0], ["La", "1b", 0, 0, 0.5], ["Fe", "2h", 0.5, 0.5, 0.2504], ["O", "1c", 0.5, 0.5, 0], ["O", "1d", 0.5, 0.5, 0.5], ["O", "4i", 0, 0.5, 0.2696]], "relaxed_in": "r²SCAN+U (U = 2.5 eV on Fe)", "starting_structure": "a guess, made by putting other elements into another crystal's structure, and relaxing or resizing it with learned potentials"}, "values": {"band_gap_eV": 0.0, "sizes_of_the_largest_moments_within_atomic_spheres_μB": {"Fe": 3.79, "O": 0.12}}, "ground_state": {"method": "r²SCAN+U", "program": "dft", "energy_above_hull_meV_per_atom": 5, "band_gap_eV": 0.0, "magnetic_order": "antiferromagnetic"}, "notes_on_the_results": {"notes": ["The remaining notes are on the crystal's structure and ground state.", "The Fe ions lie on a symmetry axis and, by a rough count from the net moment, may have their d level partly filled, and no run started from a Jahn–Teller distortion that alternates from ion to ion. So r²SCAN+U could have missed a gap that needs such a distortion, or an order of the orbitals or charges.", "The crystal comes out as a metal with its U, which suits insulators: a U favours moments, and an order of charges or orbitals that would open a gap can be missed."]}, "run_times": {"this_property": ["HSE06 single point with band energies (20 atoms, 98 k-points, bands at 5 k-points, spin-polarised): 71 s on 16 vCPUs (AMD EPYC).", "HSE06 single point with band energies (20 atoms, 98 k-points, bands at 5 k-points, spin-polarised): 44 s on 32 vCPUs (AMD EPYC).", "PBEsol+U single point, 2 runs (20 atoms, 16 k-points, spin-polarised): 11 s each on 4 vCPUs (AMD EPYC).", "PBEsol+U search for the lowest filling of the orbitals (20 atoms, 16 k-points, spin-polarised, light settings): 24 s on 4 vCPUs (AMD EPYC).", "Together these used 45 vCPU-minutes."]}}